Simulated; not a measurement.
{"formula": "Mg4Ag3Al", "space_group": "P4/mmm", "property": "plasma frequency and Fermi velocity", "method": {"name": "r²SCAN", "program": "The DFT code and BoltzTraP2 26.3.1", "known_error": "In our tests on 28 metals, its plasma frequencies missed the measured ones by 13% in the median and were mostly too high, most of all in the magnets Fe and FeSn, at 1.7 and 2.6 times the measured."}, "notes": ["BoltzTraP2 interpolated the bands from 2240 irreducible k-points. The sums over the Fermi surface are at 300 K, without spin–orbit coupling. The plasma frequency is Drude's, unscreened. All electrons are taken to have one mean free path λ, which isn't calculated. Correlations that make electrons heavier are left out."], "structure": {"cell": {"a": 3.335, "c": 13.14}, "sites": [["Mg", "2g", 0, 0, 0.1238], ["Mg", "2g", 0, 0, 0.3678], ["Ag", "1c", 0.5, 0.5, 0], ["Ag", "2h", 0.5, 0.5, 0.2488], ["Al", "1d", 0.5, 0.5, 0.5]], "relaxed_in": "r²SCAN", "starting_structure": "a calculated one from the Alexandria database"}, "values": {"plasma_frequency_eV": 7.13, "rms_fermi_velocity_1e5_m_per_s": 11.1, "resistivity_times_mean_free_path_1e-16_ohm_m2": 11.3, "lowest_plasma_frequency_eV": 7.0, "highest_plasma_frequency_eV": 7.2, "resistivity_times_mean_free_path_along_best_axis_1e-16_ohm_m2": 11.1, "resistivity_times_mean_free_path_along_worst_axis_1e-16_ohm_m2": 11.9}, "ground_state": {"method": "r²SCAN", "program": "dft", "energy_above_hull_meV_per_atom": 42, "magnetic_order": "none"}, "notes_on_the_results": {"notes": ["The plasma frequency is 7.20 eV in the ab plane and 7.00 along c, with a root mean square of 7.13. On their own k-mesh, these sums have 0.29 states per eV and atom at the Fermi level.", "The resistivity times λ is 11.1 × 10⁻¹⁶ Ω m² in the ab plane and 11.9 along c, with a harmonic mean of 11.3."]}, "run_times": {"this_property": ["r²SCAN single point with band energies, 2 runs (8 atoms, 288 k-points): 14 s (bands at 63 k-points) and 21 s (bands at 156 k-points) on 4 vCPUs (AMD EPYC).", "r²SCAN single point with band energies, 8 runs (8 atoms, 288 k-points): from 10 s (bands at 360 k-points) to 16 s (bands at 320 k-points) on 16 vCPUs (AMD EPYC), summing to 1.7 min.", "BoltzTraP2, band interpolation and Boltzmann transport, 5 runs (8 atoms, 4 bands): from 8 s (63 irreducible k-points) to 37 s (2,240 irreducible k-points) on 4 vCPUs (AMD EPYC), summing to 78 s.", "Together these used 35 vCPU-minutes."]}}